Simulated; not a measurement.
{"formula": "CuRuO(AsO4)", "space_group": "P-1", "property": "relaxed structure and formation energy", "method": {"name": "r²SCAN", "program": "dft", "known_error": "On oxides and halides in our tests, it missed measured formation enthalpies by 0.07 eV per atom and volumes by 1% on average. Its competing phases and elements may have used any of our builds. Put on one zero, their energies agreed within 0.13 meV per atom in nine of ten, but about one magnetic run in fifty ended in another state."}, "notes": ["A learned potential took the relaxation's first steps, and DFT finished it. No distortion of lower symmetry was looked for, except any that an order of spins or orbitals brings, so the crystal may be unstable against one.", "The hull is built from a list of measured and predicted phases of these elements, in the same method. Most of those were relaxed by a learned potential and then loosely by DFT, which in a few left the potential's cell as it was.", "In our tests the cohesive energies of 22 transition metals missed by 0.4 eV per atom on average, and a compound carries its elements' errors in proportion.", "A label such as Ru1 counts that element's sites, in the structure's order.", "The formation energy is relative to fcc Cu, hcp Ru, black As (not its usual form) and O₂ molecules.", "Our list of phases has no other structure of this formula, so none was compared.", "r²SCAN binds monovalent Cu in oxides too weakly against divalent Cu and the metal, by about 0.1 eV for each Cu atom in our test against measurement. So it makes Cu₂O unstable against CuO and Cu, though the real one is stable.", "Its gap is called direct or indirect in the zone of the magnetic cell, which is twice as large as the crystal's primitive cell and folds its bands.", "The calculation leaves out spin–orbit coupling, which is strong on Ru, and can change or remove the moments, and with them the order and any gap.", "r²SCAN can choose the wrong magnetic order, or give one to a crystal that really has none."], "caution": "Some of these results are doubtful; see the notes after them.", "structure": {"cell": {"a": 5.203, "b": 5.445, "c": 7.129, "alpha": 104.15, "beta": 101.48, "gamma": 107.72}, "sites": [["Cu", "2i", 0.3466, 0.7347, 0.2732], ["Ru", "1a", 0, 0, 0], ["Ru", "1b", 0, 0, 0.5], ["As", "2i", 0.3107, 0.6706, 0.7647], ["O", "2i", 0.0051, 0.6288, 0.8314], ["O", "2i", 0.1009, 0.9269, 0.2489], ["O", "2i", 0.3245, 0.8763, 0.6161], ["O", "2i", 0.3257, 0.3726, 0.6262], ["O", "2i", 0.414, 0.2152, 0.0254]], "relaxed_in": "r²SCAN", "before_relaxation": {"source": "a calculated one from the Alexandria database", "space_group": "C2/c", "cell": {"a": 6.199, "b": 9.101, "c": 7.217, "beta": 111.99}, "sites": [["Cu", "4e", 0, 0.2953, 0.25], ["Ru", "4a", 0, 0, 0], ["As", "4e", 0, 0.6963, 0.25], ["O", "4e", 0, 0.0714, 0.25], ["O", "8f", 0.1598, 0.1908, 0.6463], ["O", "8f", 0.1744, 0.4099, 0.9448]]}}, "values": {"formation_energy_eV_per_atom": -1.081, "energy_above_hull_meV_per_atom": 51, "cohesive_energy_eV_per_atom": 4.49, "band_gap_eV": 0.16, "gap_is_direct": false, "least_direct_gap_eV": 0.35, "density_g_per_cm3": 5.96, "volume_Å3_per_atom": 11.14, "magnetic_order": "antiferromagnetic", "kind_of_order_is_decided_in_this_method": false, "net_moment_μB_per_formula_unit": 0.0, "dimensions_of_bonding": 3, "is_polar": false, "nearest_neighbours_Å": {"As–O": 1.68, "Cu–O": 1.89, "Ru–O": 1.92}, "neighbours": {"Cu": "6 O (4 at 1.89 to 2.12 and 2 at 2.41 to 2.70 Å) [2 more O at 3.11 Å]", "Ru1 and Ru2": "6 O at 1.92 to 2.10 Å [RuO₆ octahedron, angles 81 to 99°]", "As": "4 O (1 at 1.68, 2 at 1.71 and 1 at 1.72 Å) [AsO₄ tetrahedron, angles 104 to 116°]", "O1 and O4": "1 As at 1.71 Å, 1 Cu at 2.02 to 2.09 Å and 1 Ru at 2.05 to 2.09 Å", "O2": "1 Cu at 1.89 Å and 2 Ru at 1.92 and 1.95 Å", "O3": "1 As at 1.72 Å, 1 Ru at 2.10 Å and 2 Cu at 2.12 and 2.41 Å", "O5": "1 As at 1.68 Å, 1 Ru at 2.06 Å (As–O–Ru 126°) and 1 Cu at 2.70 Å"}, "shortest_distances_of_other_pairs_Å": {"Cu–Ru": 3.09, "Cu–Cu": 3.45, "Ru–Ru": 3.56}, "lowest_mixture_of_other_formulas": [{"formula": "Cu3(AsO4)2", "space_group": "P-1", "share_of_atoms": 0.406, "formation_energy_eV_per_atom": -1.077, "structure_is_from": "the Materials Project"}, {"formula": "RuO2", "space_group": "P4_2/mnm", "share_of_atoms": 0.375, "formation_energy_eV_per_atom": -1.193, "structure_is_from": "the Materials Project"}, {"formula": "CuAs2O4", "space_group": "P4_2/mbc", "share_of_atoms": 0.219, "formation_energy_eV_per_atom": -1.13, "structure_is_from": "the Materials Project"}], "energy_above_that_mixture_meV_per_atom": 51}, "notes_on_the_results": {"notes": ["The crystal's relaxation moved far from the starting structure.", "The crystal's relaxation began in space group C2/c with 16 atoms in the primitive cell, and didn't keep that symmetry.", "Through its 6 O, Cu shares edges with 1 Cu and 2 Ru, and corners with 3 Ru and 5 As. Through its 6 O, Ru1 shares corners with 6 Cu, 2 Ru (Ru–O–Ru 134°) and 4 As. Through its 6 O, Ru2 shares edges with 4 Cu, and corners with 2 Ru (Ru–O–Ru 134°) and 4 As. Through its 4 O, As shares corners with 5 Cu and 4 Ru.", "The magnetic order is undecided, since the lowest states are too close to rank with confidence.", "Without a U, the gap in r²SCAN of a compound with moments on an open d shell can be several times too narrow."]}, "run_times": {"relaxation_and_ground_state": ["The learned potential PET-MAD, first guess at the structure, which DFT may not use (16 atoms): 24 s on 4 vCPUs (AMD EPYC).", "r²SCAN single point, 3 runs (16 atoms): from 12 s (63 k-points, spin-polarised) to 17 s (48 k-points, spin-polarised) on 4 vCPUs (AMD EPYC), summing to 46 s.", "r²SCAN single point, 26 runs (spin-polarised): from 7 s (16 atoms, 160 k-points, light settings) to 48 s (16 atoms, 245 k-points) on 16 vCPUs (AMD EPYC), summing to 9.6 min.", "r²SCAN relaxation, 10 runs (spin-polarised): from 32 s (16 atoms, 192 k-points, 8 steps) to 2.4 min (16 atoms, 245 k-points, 8 steps) on 16 vCPUs, summing to 9.4 min.", "r²SCAN single point, 24 runs (spin-polarised): from 48 s (16 atoms, 96 k-points, light settings) to 5.3 min (16 atoms, 240 k-points) on 4 vCPUs (Intel Xeon), summing to 48 min.", "r²SCAN single point (32 atoms, 280 k-points, spin-polarised): 3.7 min on 16 vCPUs (Intel Xeon).", "r²SCAN single point, 2 runs (spin-polarised, light settings): 7.8 min (16 atoms, 96 k-points) and 9.3 min (32 atoms, 48 k-points) on 4 vCPUs (Intel Xeon).", "r²SCAN relaxation, 4 runs (spin-polarised): from 48 s (16 atoms, 245 k-points, 4 steps) to 4.5 min (32 atoms, 120 k-points, 4 steps) on 16 vCPUs (Intel Xeon), summing to 8.8 min.", "r²SCAN single point with band energies, 3 runs (32 atoms, 120 k-points, spin-polarised): from 65 s (bands at 15 k-points) to 3.9 min (bands at 225 k-points) on 16 vCPUs (Intel Xeon), summing to 7.1 min.", "Together these used 15 vCPU-hours."]}}